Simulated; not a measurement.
{"formula": "K2ZrAs2O6", "space_group": "P-3m1", "property": "refractive index and optical absorption", "method": {"name": "r²SCAN by independent particles, moved to HSE06's gap, without excitons, local fields, phonons or spin–orbit coupling", "program": "dft", "known_error": "In our tests on 54 crystals with direct gaps over 1.2 eV, it missed the refractive index measured below the gap by 3% on average, while Abbe numbers were about a quarter too high, and absorption near the edge was often only half the measured."}, "notes": ["The remaining notes are on the crystal's structure and ground state.", "The gap in r²SCAN is typically 20 to 30% too narrow, by our tests."], "values": {"refractive_index_at_long_wavelengths": 1.8, "electronic_permittivity": 3.24, "refractive_index_at_589_nm": 1.84, "refractive_index_at_589_nm_by_polarisation": {"across c": 1.88, "along c": 1.76}, "birefringence_at_long_wavelengths": 0.109, "birefringence_at_589_nm": 0.121, "abbe_number": 29, "onset_of_direct_absorption_at_1_per_μm_eV": 5.09, "onset_above_band_gap_eV": 0.37, "onset_of_direct_absorption_at_10_per_μm_eV": 5.37, "direct_absorption_at_589_nm_per_μm": 0, "efficiency_of_an_ideal_solar_cell_0.5_μm_thick_by_direct_absorption_percent": 0.0}, "structure": {"cell": {"a": 5.7, "c": 6.926}, "sites": [["K", "2d", "1/3", "2/3", 0.1905], ["Zr", "1a", 0, 0, 0], ["As", "2d", "1/3", "2/3", 0.7113], ["O", "6i", 0.1762, 0.8238, 0.8322]], "relaxed_in": "r²SCAN", "starting_structure": "a calculated one from the Alexandria database"}, "ground_state": {"method": "r²SCAN", "program": "dft", "energy_above_hull_meV_per_atom": 21, "magnetic_order": "none"}, "notes_on_the_results": {"notes": ["Every transition is moved up by 0.86 eV, which makes the least direct gap 5.05 eV, as in HSE06. The band gap in HSE06 is 4.72 eV, and without phonons nothing is absorbed between the two.", "The transition across r²SCAN's least direct gap, at Γ, is weak: its Kane energy 2|p|²/m is 0.91 eV, as a mean over polarisations (1.4 across c and 0.00 along c). That is summed over the 2 transitions within about 0.03 eV of the lowest. The first transition at that point whose mean Kane energy is 1 eV or more lies 1.19 eV higher.", "Some polarisation reaches 1 per μm at 5.07 eV, and at 5.22 eV all of them do, a spread of 0.14 eV. By axis, it is first reached at 5.07 eV across c and 5.22 eV along c.", "Up to 12 eV, the mean ε₂, smoothed by 0.1 eV, has a peak of 4.8 at 7.0 eV.", "The onsets share the error of HSE06's gap. In our tests on crystals other than halides to which it gave 4 to 6 eV, HSE06 missed 14 measured band gaps by 0.4 eV on average, nearly always too narrow, and 28 edges of absorption by as much, either way.", "The remaining notes are on the crystal's structure and ground state.", "The crystal's relaxation began in space group C2/m with 11 atoms in the primitive cell, and ended within 0.03 Å of the higher symmetry of space group P-3m1."]}, "run_times": {"this_property": ["HSE06 single point with band energies (11 atoms, 36 k-points, bands at 5 k-points): 40 s on 16 vCPUs (Intel Xeon).", "r²SCAN single point with independent-particle optics (11 atoms, 84 k-points, 42-point k-mesh for the optics, 93 bands, k·p interpolation between the k-points): 56 s on 4 vCPUs (Intel Xeon).", "r²SCAN single point with independent-particle optics (11 atoms, 84 k-points, 1 k-point for the optics, 27 empty bands): 20 s on 4 vCPUs (Intel Xeon).", "Together these used 16 vCPU-minutes."]}}